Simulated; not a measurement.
{"formula": "KAgHgSe2", "space_group": "C2/m", "property": "Bader charges", "method": {"name": "r²SCAN+rVV10, with Bader's analysis of the density", "program": "our DFT code", "known_error": "In our tests on over 100 crystals, our DFT code's and VASP's mean charges of an element differed by 0.01 e in the median, and by about 0.3 e at most, in perchlorates, where our DFT code's match a calculation with all the electrons."}, "notes": ["A Bader charge is not an oxidation state: in a salt it's usually smaller, and in an alloy it also counts how the atoms share the space.", "Our own script averages the atoms' charges, and gives any maximum of the density on a bond between two like atoms of a non-metal or metalloid to those atoms.", "The values leave out spin–orbit coupling.", "The remaining notes are on the crystal's structure and ground state.", "r²SCAN+rVV10 puts Cu's and Ag's filled d levels too high, so such a compound's gap is typically 0.6 to 1.1 eV too narrow, and can close."], "caution": "The crystal's structure or ground state is in some doubt; see the notes after the results.", "structure": {"cell": {"a": 15.399, "b": 4.31, "c": 8.432, "beta": 99.15}, "sites": [["K", "4i", 0.2371, 0, 0.2316], ["Ag", "4i", 0.0971, 0, 0.5639], ["Hg", "4i", 0.4814, 0, 0.2169], ["Se", "4i", 0.1126, 0, 0.8826], ["Se", "4i", 0.3717, 0, 0.5945]], "relaxed_in": "r²SCAN+rVV10", "starting_structure": "a calculated one from the Alexandria database"}, "values": {"mean_charges_e": {"K": 0.8, "Ag": 0.23, "Hg": 0.37, "Se": -0.7}, "mean_basin_volumes_Å3": {"K": 21.2, "Ag": 21.7, "Hg": 26.5, "Se": 34.3}}, "ground_state": {"method": "r²SCAN+rVV10", "program": "our DFT code", "energy_above_hull_meV_per_atom": 37, "magnetic_order": "none"}, "notes_on_the_results": {"notes": ["The remaining notes are on the crystal's structure and ground state.", "The crystal's relaxation moved far from the starting structure."]}, "run_times": {"this_property": ["Our DFT code, r²SCAN+rVV10 single point with Bader charges (10 atoms, 144 k-points): 17 s on 16 vCPUs (Intel Xeon)."]}}